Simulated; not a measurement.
{"formula": "LaC6N9", "space_group": "Cmcm", "property": "surface energy and band edges", "of": {"face": "(0 2 1)", "termination": "N, with 2 C at 0.57 Å, 2 N at 1.02 Å, N at 1.84 Å and 2 C at 2.30 Å beneath it as cut"}, "method": {"name": "r²SCAN on a slab, with HSE06 for the band edges that are marked so", "program": "dft", "known_error": "In our tests on ten faces, ionisation energies were on average 0.4 eV off in HSE06 and 0.8 in r²SCAN, and up to 1.1 and 1.7 too low (MgO), and seven faces' affinities 0.3 and 0.4 eV off on average, and up to 0.9 and 1.2; the surface energy is untested."}, "notes": ["The band edges are the crystal's own, and leave out the face's states in the gap.", "The cut isn't flat, but goes round some atoms.", "The cut breaks 4.2 La–N (2.85 to 2.91 Å) bonds per nm², for the two new faces together.", "The slab is bare and stoichiometric. A learned potential (PET-OMat) chose its cut and starting positions, from which r²SCAN relaxed it, with its middle held. A reconstruction may have been missed.", "The remaining notes are on the crystal's structure and ground state.", "The gap in r²SCAN is typically 20 to 30% too narrow, by our tests."], "caution": "Some of these results are doubtful; see the notes after them.", "structure": {"cell": {"a": 7.965, "b": 11.714, "c": 10.372}, "sites": [["La", "4c", 0, 0.2131, 0.25], ["C", "8g", 0.1408, 0.9137, 0.25], ["C", "16h", 0.1418, 0.3556, 0.5497], ["N", "4c", 0, 0.9696, 0.25], ["N", "8f", 0, 0.3412, 0.0098], ["N", "8g", 0.2284, 0.3692, 0.25], ["N", "16h", 0.225, 0.1349, 0.0949]], "relaxed_in": "r²SCAN", "starting_structure": "a calculated one from the Materials Project", "slab": {"atoms": 128, "thickness_A": 20.4, "surface_cell": {"a": 7.97, "b": 12.56, "gamma": 108.5}}}, "values": {"surface_energy_J_per_m2": 0.11, "ionisation_energy_eV": 7.39, "electron_affinity_eV": 3.28, "ionisation_energy_hse06_eV": 7.96, "electron_affinity_hse06_eV": 2.94, "gap_at_face_eV": 3.65, "filled_surface_states_above_valence_top_eV": 0.46, "tensile_surface_stress_averaged_over_directions_N_per_m": 0.2, "outer_atoms_move_out_from_slab_middle_A": {"N": -0.24}}, "ground_state": {"method": "r²SCAN", "program": "dft", "energy_above_hull_meV_per_atom": 279, "magnetic_order": "none"}, "notes_on_the_results": {"notes": ["The face is weakly bound and r²SCAN lacks long-range dispersion forces, so its surface energy may be too low."]}, "run_times": {"this_property": ["The learned potential PET-OMat, first guess at the structure, which DFT may not use (32 atoms): 13 s on 4 vCPUs (AMD EPYC).", "The learned potential PET-OMat, screening and relaxations of candidate slabs, 3 runs (at most 128 atoms): from 4.3 min (1 face) to 22 min (13 faces) on 16 vCPUs (AMD EPYC), summing to 31 min.", "r²SCAN relaxation in a fixed cell, 6 runs (cell with vacuum): from 18 s (32 atoms, 9 k-points, 10 steps) to 1.7 min (128 atoms, 9 k-points, 11 steps) on 16 vCPUs (AMD EPYC), summing to 4.7 min.", "r²SCAN single point, 5 runs (32 atoms): from 10 s (3×3×3 k-mesh) to 18 s (45 k-points) on 4 vCPUs (AMD EPYC), summing to 68 s.", "r²SCAN single point, 7 runs (cell with vacuum): from 11 s (64 atoms, 4 k-points) to 39 s (128 atoms, 9 k-points) on 16 vCPUs (AMD EPYC), summing to 2.6 min.", "r²SCAN single point with band energies, 3 runs (cell with vacuum): from 22 s (64 atoms, 9 k-points, bands at 13 k-points) to 85 s (128 atoms, 9 k-points, bands at 15 k-points) on 16 vCPUs (AMD EPYC), summing to 2.7 min.", "r²SCAN single point with band energies, 2 runs (32 atoms, bands at 1 k-point): 11 s (16 k-points) and 11 s (18 k-points) on 4 vCPUs (AMD EPYC).", "HSE06 single point with band energies (32 atoms, 16 k-points, bands at 3 k-points): 19 s on 16 vCPUs (AMD EPYC).", "HSE06 single point, 3 runs (cell with vacuum): from 18 s (32 atoms, 4 k-points) to 72 s (96 atoms, 2 k-points) on 16 vCPUs (AMD EPYC), summing to 2.5 min.", "Together these used 12 vCPU-hours.", "These runs were for 3 cuts of its faces together."]}}